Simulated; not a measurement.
{"step": "Sc(Me-amd)* + H* → Sc* + HMe-amd*", "abbreviations": {"HMe-amd": "N,N'-dimethylacetamidine, C4H10N2", "Me-amd": "N,N'-dimethylacetamidinate, C4H9N2"}, "face": "ScSi(010)", "about": "Part of a network of reactions for the thermal atomic layer deposition of ScSi on itself. The slab was cut from the crystal at rev-vdW-DF2's lattice (a = 3.975, b = 9.870, c = 3.658 Å), and is 7.6 Å thick, with its lowest 50% of atoms held and Sc and Si outermost. In rev-vdW-DF2 it had the lowest surface energy of 26 endings of 9 low-index faces that aren't polar, each in its smallest cell, at chemical potentials midway between those of the film's equilibria with its two neighbouring solids. In rev-vdW-DF2's tests of this slab with Cl, CO and an adatom, a finer k-mesh than the energies' moved an energy of adsorption by up to 0.01 eV (0.6%), a wider cell (where the site was the same) by 0.007 eV (0.3%), and more held layers by 0.02 eV (1.1%), where the percentages are of those energies' mean size. Its low work function can bring the program's warning of density in the vacuum, but 7.5 Å more vacuum moved the energies of HN(CH₃)₂, CH₃ and Br by at most 0.001 eV (0.1% of their binding).", "method": "Plane-wave PAW DFT in our DFT code. rev-vdW-DF2 made the structures and vibrations, from starts that learned potentials proposed, and r²SCAN+rVV10, optB88-vdW and RPBE are single points on those structures. optB88-vdW is close kin to rev-vdW-DF2, so their agreement shows little, and RPBE has no dispersion, so it binds large fragments too weakly. A star marks what is adsorbed. Each fragment is alone in its cell on a clean face, where a film that grows is crowded and rough. Energies are electronic, with no zero-point energy unless they say so. The slab is Sc32Si32, with its lowest 32 atoms held, in a cell of 1.16 nm² by 25 Å, with a dipole correction. Its k-mesh is 2×2 shifted for structures and 3×3 for energies, which are extrapolated from a Gaussian smearing of 0.2 eV. Each energy had a search for lower electronic states. rev-vdW-DF2's also tested for a magnet, and the other methods have spin only where it found one. Wavenumbers are with the slab held still, so by the reduced mass the stretch of a bond to one of its atoms is too low, by up to about half where that atom is much the lighter. Reactants and products are each at their lowest found, and apart, from runs that aren't among those timed here. Atoms count as bonded within 1.22 times the sum of their covalent radii plus 0.1 Å, and hollows of different stacking aren't told apart.", "search": "The learned potential PET-MAD began 32 scans, and refined the lowest, which it also tried at 24 other places. Another learned potential climbed from 32 copies of the lowest tops. DFT tried 3 of the lowest paths, and a lower one may exist. Moves between sites and conformers are taken to be faster than the step. One calculator jumped between all these structures, which is the likely cause of any warning on its trajectory's energy.", "known_errors": ["Against 15 barriers of small molecules on Ru, Rh, Ir and NiAl, derived from measurements (three are those of functionals that match molecular beams, one of them RPBE), the mean absolute error was 0.41 eV (46% of the mean size) in rev-vdW-DF2, 0.50 (55%) in r²SCAN+rVV10, 0.35 (39%) in optB88-vdW and 0.16 (18%) in RPBE. On average rev-vdW-DF2 put the 7 from the gas 0.56 eV (77%) too low, the 5 splittings on the surface 0.29 eV (31%) too low and the 3 recombinations 0.28 eV (22%) too high. In rev-vdW-DF2, 29 differences between them of over 0.2 eV (0.87 on average) were 58% off, and 86% had the right sign. So rev-vdW-DF2 missed our pass mark (0.2 eV and 25%, with differences under 50% off and 85% right in sign). RPBE met it. Trends between faces are barely tested. No measured case had a halogen, a precursor or a large ligand, or was on Mo or a silicide.", "In all 26 whole reactions that were checked against tabulated enthalpies (of metal halides, carbonyls and RuO₄), all four methods put the way from the gaseous precursor to the film too far uphill, by a mean 1.6 to 1.9 eV a molecule (47% to 57% of the mean size). Their spread doesn't show this error, and how it's shared among the steps is unknown.", "A random 162 steps were searched again on PET-MAD alone, about three times as hard and from another seed. In rev-vdW-DF2 its top was over 0.1 eV lower (about 14% of a typical barrier) in 24, and that much higher in 11. Only 10 of the lower ones were converged saddles that lead to the products, and those were at most 0.5 eV lower.", "As a test of the program alone, VASP made r²SCAN+rVV10 single points on the same structures for 1099 steps of smaller fragments without spin. Its barriers differed from our DFT code's by a mean 0.004 eV (0.6% of their mean size), and by at most 0.03."], "outcome": "The top is a saddle that was converged on DFT's forces, with a negative curvature along its mode. DFT relaxations from its two sides gave the structures before and after it. Those could stop at 0.05 eV/Å, so either may be a shelf and no true minimum.", "top_above_the_reactants_eV": {"rev-vdW-DF2": 2.68, "r²SCAN+rVV10": 2.88, "optB88-vdW": 2.77, "RPBE": 2.59, "range": "0.29 eV, 11% of their mean size (0.20 eV without RPBE)"}, "reaction_energy_eV": {"rev-vdW-DF2": 2.26, "r²SCAN+rVV10": 2.48, "optB88-vdW": 2.29, "RPBE": 2.06, "range": "0.42 eV, 18% of their mean size (0.22 eV without RPBE)", "signs": "agree"}, "rates": {"about": "By transition-state theory, at kT/h over the highest in free energy of the top and the two sides, with no tunnelling, diffusion or count of equivalent paths. Where two fragments meet, a constant is per site, and is to be multiplied by both coverages. The adsorbate's atoms vibrate harmonically on a rigid slab, with imaginary modes and those under 50 cm⁻¹ raised to that, which understates the entropy of what is loosely bound.", "°C": [200, 300, 400], "forward": {"rev-vdW-DF2_zero_point_change_to_the_top_eV": 0.02, "rev-vdW-DF2_prefactor_over_the_top_at_300_°C_per_s": "7.1e+13", "log10_rate_constant_per_s": {"rev-vdW-DF2": [-15.0, -9.9, -6.3], "r²SCAN+rVV10": [-17.1, -11.6, -7.8], "optB88-vdW": [-15.9, -10.6, -7.0], "RPBE": [-14.0, -9.1, -5.6], "range": [3.1, 2.5, 2.2], "range_without_RPBE": [2.1, 1.7, 1.5]}}, "backward": {"rev-vdW-DF2_zero_point_change_to_the_top_eV": -0.16, "rev-vdW-DF2_prefactor_over_the_top_at_300_°C_per_s": "2.0e+13", "log10_rate_constant_per_s": {"rev-vdW-DF2": [10.4, 11.0, 11.4], "r²SCAN+rVV10": [10.6, 11.1, 11.5], "optB88-vdW": [9.8, 10.5, 11.0], "RPBE": [9.3, 10.0, 10.6], "range": [1.3, 1.1, 0.9], "range_without_RPBE": [0.8, 0.6, 0.5]}}}, "in_rev-vdW-DF2": {"apart": {"Sc(Me-amd)*": "Sc to 4 Sc and 1 Si; N to 1 Sc (×2)", "H*": "H to 2 Sc", "Sc*": "Sc to 4 Sc and 1 Si", "HMe-amd*": "N to 1 Sc (×2); C to 2 Sc"}, "along_the_path": {"before": {"eV_against_the_top_on_the_structures_mesh": -1.22, "parting_Sc1–N6_Å": 2.27, "forming_N6–H17_Å": 2.8, "bonded": "Sc to 4 Sc and 1 Si; N to 1 Sc (×2); C to 1 Sc; H to 2 Sc"}, "top": {"eV_against_the_top_on_the_structures_mesh": 0.0, "parting_Sc1–N6_Å": 3.95, "forming_N6–H17_Å": 1.42, "bonded": "Sc to 4 Sc and 1 Si; N to 1 Sc (×2); H to 1 Sc and 1 Si"}, "after": {"eV_against_the_top_on_the_structures_mesh": -0.35, "parting_Sc1–N6_Å": 4.08, "forming_N6–H17_Å": 1.05, "bonded": "Sc to 4 Sc and 1 Si; N to 1 Sc (×2)"}}, "at_the_top": {"bonds_to_the_slab_Å": {"Sc1–Si(s)": [2.59], "Sc1–Sc(s)": [3.18, 3.33, 3.34, 3.47], "N6–Sc(s)": [2.35], "N12–Sc(s)": [2.19], "H17–Si(s)": [1.86], "H17–Sc(s)": [2.15]}, "own_bonds_Å": {"C2–N6": 1.47, "N6–C7": 1.36, "C7–C8": 1.51, "C7–N12": 1.32, "N12–C13": 1.46}, "bader_charge_e": -0.54, "bader_charges_e": {"Sc1": 0.19, "C2": 0.29, "N6": -1.13, "C7": 1.0, "C8": 0.01, "N12": -1.2, "C13": 0.31}, "work_function_eV": {"clean": 2.93, "with_it": 2.57}, "d_band_centre_of_the_bonded_atoms_when_clean_eV": 1.38, "moment_of_the_cell_μB": 1.25, "largest_move_of_a_slab_atom_Å": 0.15, "wavenumbers_cm-1": "1118i 49 66 71 81 86 93 120 147 185 196 210 219 233 308 338 414 506 552 592 780 830 945 991 1022 1034 1062 1091 1118 1132 1145 1337 1353 1386 1399 1405 1419 1432 1442 1449 1464 1517 2846 2884 2909 2932 2942 2951 2972 3022 3060", "structure_Å": "Sc1 0.00 0.00 2.08; C2 3.73 -1.17 3.02; H3 4.62 -1.47 3.60; H4 3.50 -1.98 2.31; H5 2.87 -1.08 3.70; N6 3.95 0.06 2.25; C7 4.53 1.10 2.90; C8 4.69 1.05 4.40; H9 5.69 0.65 4.67; H10 3.94 0.42 4.88; H11 4.62 2.06 4.83; N12 4.99 2.13 2.21; C13 5.66 3.21 2.92; H14 6.53 2.87 3.51; H15 4.98 3.78 3.57; H16 6.05 3.94 2.18; H17 4.77 -0.26 1.14; Si(s) 0.20 0.02 -0.50; Sc(s) 0.40 -2.62 0.06; Sc(s) -0.06 2.67 0.06; Sc(s) 2.88 0.02 0.15; Sc(s) -2.45 0.03 0.05; Sc(s) 5.33 2.69 0.12; Si(s) 5.62 0.00 -0.49"}}, "run_times": ["a search for a fragment's poses with the learned potential PET-MAD (80 atoms): 744 s on 16 vCPUs (Intel Xeon).", "a search for a step's saddles with the learned potential PET-MAD (81 atoms): 1,767 s on 16 vCPUs (AMD EPYC).", "rev-vdW-DF2 search for a saddle and its ends in our DFT code, with the learned potential PET-MAD choosing the steps, 2 runs (81 atoms): 943 to 1,290 s each on 16 vCPUs (AMD EPYC).", "rev-vdW-DF2 relaxation of a slab in our DFT code (64 atoms): 66 s on 16 vCPUs (Intel Xeon).", "rev-vdW-DF2 single point on a slab in our DFT code, with a search for lower electronic states, 3 runs (64 to 81 atoms): 26 to 506 s each on 16 vCPUs (AMD EPYC, Intel Xeon).", "r²SCAN+rVV10 single point on a slab in our DFT code, with a search for lower electronic states, 2 runs (64 to 81 atoms): 99 to 486 s each on 16 vCPUs (AMD EPYC).", "optB88-vdW single point on a slab in our DFT code, with a search for lower electronic states, 2 runs (64 to 81 atoms): 34 to 344 s each on 16 vCPUs (AMD EPYC).", "RPBE single point on a slab in our DFT code, with a search for lower electronic states, 2 runs (64 to 81 atoms): 48 to 974 s each on 16 vCPUs (Intel Xeon).", "searches for saddles and their ends with a learned potential, and not DFT (81 atoms): 19 s on one shared H100.", "rev-vdW-DF2 force constants of an adsorbate by finite differences in our DFT code, 3 runs (81 atoms): 967 to 1,256 s each on 16 vCPUs (AMD EPYC, Intel Xeon)."]}